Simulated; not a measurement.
{"formula": "Rb3InSe3", "space_group": "C2/m", "property": "Bader charges", "method": {"name": "r²SCAN+rVV10, with Bader's analysis of the density", "program": "our DFT code", "known_error": "In our tests on over 100 crystals, our DFT code's and VASP's mean charges of an element differed by 0.01 e in the median, and by about 0.3 e at most, in perchlorates, where our DFT code's match a calculation with all the electrons."}, "notes": ["Sites are numbered by element in the order of the structure's list, and are given only where an element's atoms differ by 0.05 e or more.", "A Bader charge is not an oxidation state: in a salt it's usually smaller, and in an alloy it also counts how the atoms share the space.", "Our own script averages the atoms' charges, and gives any maximum of the density on a bond between two like atoms of a non-metal or metalloid to those atoms.", "The remaining notes are on the crystal's structure and ground state.", "The gap in r²SCAN+rVV10 is typically 20 to 30% too narrow, by our tests."], "values": {"mean_charges_e": {"Rb": 0.8, "In": 1.07, "Se": -1.16}, "charges_of_unlike_sites_e": {"Se1": -1.1, "Se2": -1.19}, "mean_basin_volumes_Å3": {"Rb": 30.3, "In": 21.1, "Se": 46.3}}, "structure": {"cell": {"a": 9.299, "b": 13.939, "c": 8.136, "beta": 101.08}, "sites": [["Rb", "4g", 0, 0.1748, 0], ["Rb", "4h", 0, 0.2428, 0.5], ["Rb", "4i", 0.3927, 0, 0.146], ["In", "4i", 0.1761, 0, 0.6502], ["Se", "4i", 0.1038, 0, 0.3189], ["Se", "8j", 0.1987, 0.3486, 0.22]], "relaxed_in": "r²SCAN+rVV10", "starting_structure": "a calculated one, made by putting other elements into a structure from the Materials Project or the Crystallography Open Database and relaxing it with the learned potential PET-OMat"}, "ground_state": {"method": "r²SCAN+rVV10", "program": "our DFT code", "energy_above_hull_meV_per_atom": 0, "magnetic_order": "none"}, "notes_on_the_results": {"notes": ["The basins leave out 3% of the cell, where the density is under 0.001 electrons per bohr³."]}, "run_times": {"this_property": ["Our DFT code, r²SCAN+rVV10 single point with Bader charges (14 atoms, 80 k-points): 20 s on 16 vCPUs (Intel Xeon)."]}}